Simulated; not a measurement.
{"material": "amorphous La₃₆Si₃₆Mg₂₂Ti₆ oxynitride with 23% N", "family": "silicate, aluminate and oxynitride glasses", "design": {"Al": 0, "Mg": 22, "Sr": 0, "La": 36, "Y": 0, "Sc": 0, "Ta": 0, "Ti": 6, "nitrogen": 23}, "nominal_atomic_percent": {"La": 14.79, "Si": 14.79, "Mg": 9.04, "Ti": 2.46, "O": 45.38, "N": 13.55}, "method": "A learned potential (a NEP fitted to r²SCAN) cooled 16 melts of about 400 atoms from 3693 K at 7 K/ps in LAMMPS. Anions were kept from pairing in the melts, and any percentage of N in the name is of the anions. The densities and neighbours are the potential's, at 300 K, over the 16 that stayed amorphous. The mean coordination counts the anions around a cation, which lie within 3.2 Å of La, 2.7 Å of Mg, 2.1 Å of Si and 2.55 Å of Ti, or 0.1 Å more for nitrogen. The neighbours are counted in the same way. The rest are means over small cells, which the potential quenched faster. r²SCAN in the DFT code relaxed the atoms without spin, in a cell whose volume the potential had set, and HSE06 was run on the result. A gap lies between a cell's highest filled and lowest empty levels at Γ, so tail and defect states count. The formation energy is from the elements' crystals and O₂ and N₂ molecules, with no correction. The quench is many orders of magnitude faster than any real melt's, and the glass has no hydrogen or pores, so a deposited film may be denser or lighter. This composition may crystallise, unmix or lose nitrogen when it is really melted.", "check_against_measurements": {"summary": "This method's density was compared with 56 measurements on bulk silicate, aluminate and oxynitride glasses, of which 23 were new after the potential's last refit. It was 4% low on average and 11% low at worst, in the only glass with Ta, and a change between two glasses was off by 3.7% (root mean square). Only one glass had Ti, and every one with nitrogen also had Mg, Sr, Sc, Y or La. The number density is the same quantity over the known mean mass, so it has the same errors. No deposited film was compared, and nor was any gap, formation energy or coordination number.", "properties": {"density": {"bar": "met", "least_change_taken_as_resolved": "8%"}, "number density": {"bar": "met", "least_change_taken_as_resolved": "8%"}}}, "density_g_per_cm3": {"mean": 4.447, "standard_error": 0.012}, "atoms_per_nm3": {"mean": 71.966, "standard_error": 0.165}, "mean_coordination": {"mean": 5.383, "standard_error": 0.015}, "formation_energy_ev_per_atom": {"mean": -2.797, "standard_error": 0.013}, "r2scan_gap_ev": {"mean": 2.871, "standard_error": 0.13}, "hse06_gap_ev": {"mean": 3.922, "standard_error": 0.116}, "each_glass_density_g_per_cm3": [4.383, 4.354, 4.426, 4.521, 4.483, 4.477, 4.514, 4.459, 4.445, 4.368, 4.432, 4.421, 4.437, 4.504, 4.464, 4.467], "neighbours": {"La": {"O": {"number": 5.852, "distance_angstrom": 2.575}, "N": {"number": 1.387, "distance_angstrom": 2.703}}, "Mg": {"O": {"number": 3.893, "distance_angstrom": 2.082}, "N": {"number": 0.893, "distance_angstrom": 2.199}}, "Si": {"O": {"number": 2.497, "distance_angstrom": 1.654}, "N": {"number": 1.503, "distance_angstrom": 1.717}}, "Ti": {"O": {"number": 2.962, "distance_angstrom": 1.96}, "N": {"number": 1.785, "distance_angstrom": 1.964}}}, "small_cells": {"asked": 6, "relaxed": 6, "with_hse06": 6, "whose_relaxation_ended_early": 0, "with_crystalline_order": 0}, "run_times": ["a learned potential's quench at 7 K/ps in LAMMPS, 4 melts to a run, 4 runs (397 to 402 atoms): 3,661 to 4,724 s each on 4 vCPUs (AMD EPYC).", "a learned potential's quench of 6 small cells in LAMMPS (78 atoms): 261 s on 4 vCPUs (AMD EPYC).", "r²SCAN relaxation, 6 runs (78 atoms): 29 to 159 s each on 16 vCPUs (AMD EPYC, Intel Xeon).", "r²SCAN single point, 6 runs (78 atoms): 6 to 18 s each on 16 vCPUs (AMD EPYC, Intel Xeon).", "HSE06 single point, 6 runs (78 atoms): 14 to 42 s each on 16 vCPUs (AMD EPYC, Intel Xeon)."]}